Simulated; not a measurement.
{"title": "A matched pair for the selective deposition of Mo: MoO₂Cl₂, with no inhibitor, on Mo(110) and on SnO₂", "precursor": "MoO₂Cl₂ [dichlorodioxomolybdenum]", "co-reactant": "H₂ [hydrogen]", "series": ["Selective deposition: each precursor, with no inhibitor, on two surfaces. The first is bare Mo(110), and the second is hydroxylated rutile SnO₂(110), with 4.7 terminal OH and 4.7 bridging OH per nm²", "Selective deposition: MoO₂Cl₂ [dichlorodioxomolybdenum], with no inhibitor, on two surfaces. The first is bare Mo(110), and the second is each member in turn"], "method": "Plane-wave PAW DFT, on periodic slabs. Learned potentials quenched any glass and proposed the poses and paths, and r²SCAN+rVV10 refined the lowest, so it gives the structures, bond lengths and charges. The other functionals' energies are single points on those structures, with hybrids only where the slab has a gap. A lower pose or path may exist, and only a few sorts of first reaction were searched.", "known_errors": "Such calculations failed our test of whether they predict a measured selectivity. A kinetic rule, which we fixed beforehand, turned their energies into a call of growth on one surface, on the other, or with no selectivity. It was right for 22 of 50 published cases (44%), where always saying “no selectivity” is right for 25. Of the 25 selective cases it got 6 and had 3 backwards, and it called 9 of the other 25 selective. Where all the functionals agreed it was right for 19 of 38. On 24 further cases it got 11, as does that same guess. This tests the slabs, the energies and that rule together, and says nothing of any one energy's accuracy. The simpler comparisons of rates that are given here weren't tested themselves, and neither they nor the methods' agreement should be read as a forecast of whether or where a film grows. Each surface is one small, ideal patch, which is taken to stay as it is. A rate is that of the most reactive site that was found, however scarce, so a face with few such sites can seem as reactive as one with many. Steps, grain boundaries, dirt, later reactions, the precursor's decomposition in the gas and the growth of nuclei are left out, so a ratio of first steps' rates isn't a film's selectivity. This method's transition states missed our check against measurements: r²SCAN+rVV10 put 18 of 19, mostly of small molecules on silicon and metals, lower against the gas than experiments do, and was off by 0.38 eV on average (76% of their mean size, or 3.7 decades in a rate at 250 °C), and rev-vdW-DF2 by 0.30 eV (59%). A second check judged r²SCAN+rVV10's mean errors by pass marks that we fixed beforehand. Its measurements are mostly of small molecules, and its desorptions mostly of weakly bound ones, near 200 K. The 55 free-energy barriers to desorption from metals were 22% off, mostly too high, which passes, but is no better than guessing one value for all (rev-vdW-DF2 was 30% off, mostly too low, and misses). Without Au and Ag r²SCAN+rVV10's error is 32%, which would miss. The 31 on bare oxides and graphite were 18% off, which passes (rev-vdW-DF2 was 29% off, and misses). The 20 prefactors of desorption were 1.5 decades off, mostly too high, which only just passes, but is no better than guessing one value for all. The 16 free-energy barriers to a first reaction on metals were 26% off, mostly too low, which misses (rev-vdW-DF2 was 26% off, mostly too low, and misses). The 14 free-energy barriers to a layer's decomposition on metals were 51% off, mostly too high, which misses, and is no better than guessing one value for all (rev-vdW-DF2 was 50% off, and misses). The worst was four times too high, in a perfect layer that left its fragments no free site, and 3 more layers gave no value. The 10 chances that a precursor reacts at a collision were 4.2 decades off, too high in 8, which misses, and is no better than guessing one value for all (rev-vdW-DF2 was 4.0 decades off, too high in 8, and misses). About half of those references are our estimates from the dose that saturates a face, whereas the calculation is for its best site. The 12 chances that H₂ or CH₄ reacts at a collision with a metal were 1.6 decades off, too high in 12, which passes (rev-vdW-DF2 was 1.0 decades off, too high in 10, and passes). The 43 full layers' densities were 27% off, which misses. On metals the outcome was right for 42 of 43 molecules that react on heating, and 18 of 27 that leave whole, which misses. Another 5 of its slowest cases hadn't ended. No rate was checked for a precursor of Mo, Ru or Hf, on a native oxide, or for any precursor on a layer.", "definitions": "Energies are electronic ones, in eV, with no zero-point term. A binding energy, a top and a reaction energy count from the surface and the molecule apart, and are negative where they lie lower. A reaction's top is its highest saddle, or what stands in for one, and its products may lie higher still. Its barrier is that top above the whole molecule's bound state, as it's given. No barrier was searched between that state and the gas or a path's start, so the desorption barrier is taken as the binding's size. A reaction's values are those of the site where its path was followed, and its product may lie lower at another. A table of the fastest reaction's rates takes each method's own fastest at each temperature. A star marks what is bound to the surface, and ·H a molecule or ligand that has taken up a hydrogen.", "rates": {"about": "Rates are by transition-state theory, from each named method's energies on r²SCAN+rVV10's structures, with a value for each temperature. The spread is the range of the methods' logarithms. rev-vdW-DF2 and optB88-vdW are close kin, so their agreement shows little. Gases are ideal, with their translation, rigid rotation, symmetry number and spin. Calculated vibrations are r²SCAN+rVV10's harmonic ones, of the whole molecule and of the surface's light atoms that it engages. A small imaginary one counts as real, and any under 50 cm⁻¹ is raised to that. Estimated vibrations come from a rule of ours, which turns a gas's rigid motions into soft vibrations and is fitted to calculated ones, so their prefactors are only typical ones. On 919 calculated states, most of them outside that fit, it misses the free energy's thermal part by 12% on average (about 13-fold in a rate at 280 °C), and by far more with bulky ligands, so it's shifted to match a like calculated state where there is one. Every site is taken to cover 0.2 nm², to match the calculated one, to ignore its neighbours and to trap each molecule that strikes it while it's empty. Desorption follows from that by detailed balance. “At once” marks a constant over kT/h, about 10¹³ s⁻¹, where this theory fails and no spread is given. A reaction's rate is how fast an unreacted site is converted for good, if that were its only reaction. A product can fall back until its by-product leaves, or until a further step uses it up, which is assumed to take a second. Only the time that a site spends unreacted is counted, so a rate can exceed that step's. A reaction with no barrier, whose product lies below the bound molecule, is taken straight from the gas, with no wait as that molecule, so its rate is an upper limit. An H atom that splits off an arriving molecule on a metal is assumed not to return. The rate includes the wait for a molecule, so it can't exceed the collisions, and methods that all reach that limit may still differ on the barrier. Tunnelling, other conformers and a weakly bound molecule's free gliding are left out, so the spread isn't the whole error. These are single steps on an ideal face, and not rates of growth.", "celsius": [250, 400, 550], "pressures_Pa": {"precursor": 10, "co-reactant": 100}}, "surfaces": {"Mo(110)": {"is": "bare Mo(110)", "work_function_eV": {"r²SCAN+rVV10": 4.74}}, "SnO₂": {"is": "hydroxylated rutile SnO₂(110), with 4.7 terminal OH and 4.7 bridging OH per nm²", "note": "Binding on this face changes with the number of layers. On the bare slab, split water is bound about 0.1 eV (6%) more weakly than with five or six.", "slab's_band_edges_from_the_vacuum_eV": {"r²SCAN+rVV10": {"highest_filled": -7.49, "lowest_empty": -5.2}, "HSE06-D3(BJ)": {"highest_filled": -8.39, "lowest_empty": -5.0}}}}, "precursor_on_the_clean_surfaces": {"Mo(110)": {"cell": "1.12 nm², 64 atoms before the gas, 3×3 k-points and 540 eV", "doubts": ["Some of these results are doubtful; see the notes after them."], "whole_molecule": {"held_by": "4 bonds between its Mo and the face's Mo, 4 bonds between its O and the face's Mo and 5 bonds between its Cl and the face's Mo", "shortest_distances_Å": {"its Mo to the face's Mo": 2.39, "its O to the face's Mo": 1.91, "its Cl to the face's Mo": 2.51}, "its_most_stretched_bond": "Mo–Cl, by 27%", "bader_charge_of_the_bound_molecule_e": -2.42, "binding_energy_eV": {"r²SCAN+rVV10": -5.06, "rev-vdW-DF2": -4.54, "optB88-vdW": -4.52, "spread": "0.54 eV (11%)"}, "vibrations": "calculated", "desorption": {"log10_prefactor_per_second_at_400_C": 17.6, "log10_rate_constant_per_second": {"r²SCAN+rVV10": [-30.1, -19.5, -12.7], "rev-vdW-DF2": [-25.1, -15.5, -9.5], "optB88-vdW": [-24.9, -15.4, -9.4], "spread": [5.2, 4.1, 3.3]}}}, "fastest_reaction_by_r²SCAN+rVV10_at_400_C": {"equation": "MoO₂Cl₂ → MoO₂Cl* + Cl*", "doubts": ["Some of these results are doubtful; see the notes after them."], "sort": "scission of its Mo–Cl bond", "bader_charge_of_the_gas's_atoms_at_its_end_e": -2.71, "reaction_energy_eV": {"r²SCAN+rVV10": -5.98, "rev-vdW-DF2": -5.35, "optB88-vdW": -5.3, "spread": "0.68 eV (11%)"}, "vibrations": "calculated", "notes_on_the_results": {"doubts": ["No barrier was found on the path to its product, so its rate is an upper limit.", "Its reaction energy is that of a lower form of the product, to which no way was calculated."]}}, "log10_rate_of_the_fastest_reaction_per_site_per_second": {"r²SCAN+rVV10": [4.2, 4.2, 4.1], "rev-vdW-DF2": [4.2, 4.2, 4.1], "optB88-vdW": [4.2, 4.2, 4.1], "spread": [0.0, 0.0, 0.0]}, "other_reactions": [{"equation": "MoO₂Cl₂ → MoOCl* + O* + Cl*, in which further bonds part too", "doubts": ["Some of these results are doubtful; see the notes after them."], "r²SCAN+rVV10": {"top_eV": -5.16, "reaction_energy_eV": -6.15}, "notes_on_the_results": {"doubts": ["Another proposed path, which might be lower, came to nothing in DFT.", "One of its bonds parts where no saddle was located, so its saddle is that of another stage.", "Bonds other than its own changed too, and the energies include that."]}}], "notes_on_the_results": {"doubts": ["The bound molecule has a bond far longer than in the gas (Mo–Cl, by 27%), so it's only loosely called whole.", "The single point of the bound molecule has a force of 0.18 eV/Å, where the run that made its structure had 0.02. That run had no spin, and the single point has moments."]}}, "SnO₂": {"cell": "1.29 nm², 180 atoms before the gas, 1×1 k-points and 540 eV", "whole_molecule": {"held_by": "2 bonds between its Mo and the face's O, 1 hydrogen bond between its O and the face's H and 1 hydrogen bond between its Cl and the face's H", "shortest_distances_Å": {"its Mo to the face's O": 2.19, "its O to the face's H": 1.54, "its Cl to the face's H": 2.38}, "its_most_stretched_bond": "Mo–Cl, by 6%", "bader_charge_of_the_bound_molecule_e": -0.12, "binding_energy_eV": {"r²SCAN+rVV10": -1.04, "rev-vdW-DF2": -0.68, "optB88-vdW": -0.87, "HSE06-D3(BJ)": -1.14, "ωB97M-V": -1.08, "spread": "0.46 eV (44%)"}, "vibrations": "calculated", "desorption": {"log10_prefactor_per_second_at_400_C": 17.4, "log10_rate_constant_per_second": {"r²SCAN+rVV10": [8.6, 10.6, 11.8], "rev-vdW-DF2": [12.1, "at once", "at once"], "optB88-vdW": [10.2, 11.9, 12.8], "HSE06-D3(BJ)": [7.6, 9.8, 11.1], "ωB97M-V": [8.2, 10.2, 11.5], "spread": [4.5, null, null]}}}, "fastest_reaction_by_r²SCAN+rVV10_at_400_C": {"equation": "O–H* + MoO₂Cl₂ → O–MoO₂Cl* + HCl", "sort": "exchange of its Cl with the face's O–H", "lengths_at_its_top_Å": {"O–H, parting": 1.4, "H–Cl, forming": 1.44, "Mo–O, forming": 1.95}, "barrier_eV": {"r²SCAN+rVV10": 0.72, "rev-vdW-DF2": 0.71, "optB88-vdW": 0.72, "HSE06-D3(BJ)": 0.73, "ωB97M-V": 0.79, "spread": "0.08 eV (11%)"}, "top_eV": {"r²SCAN+rVV10": -0.32, "rev-vdW-DF2": 0.03, "optB88-vdW": -0.14, "HSE06-D3(BJ)": -0.41, "ωB97M-V": -0.3, "spread": "0.44 eV (137%)"}, "reaction_energy_with_the_by_product_in_the_gas_eV": {"r²SCAN+rVV10": -0.32, "rev-vdW-DF2": -0.11, "optB88-vdW": -0.24, "HSE06-D3(BJ)": -0.5, "ωB97M-V": -0.42, "spread": "0.39 eV (122%)"}, "desorption_barrier_of_the_by_product_eV": {"r²SCAN+rVV10": 0.29, "rev-vdW-DF2": 0.18, "optB88-vdW": 0.25, "HSE06-D3(BJ)": 0.24, "ωB97M-V": 0.22, "spread": "0.11 eV (38%)"}, "vibrations": "calculated", "log10_prefactor_per_second_at_400_C": 13.4}, "log10_rate_of_the_fastest_reaction_per_site_per_second": {"r²SCAN+rVV10": [3.2, 2.4, 2.0], "rev-vdW-DF2": [-0.2, -0.2, -0.1], "optB88-vdW": [1.5, 1.1, 0.9], "HSE06-D3(BJ)": [3.8, 3.1, 2.6], "ωB97M-V": [2.9, 2.3, 1.9], "spread": [4.0, 3.3, 2.7]}, "other_reactions": [{"equation": "O–H* + MoO₂Cl₂ → O–MoOCl₂(OH)*", "doubts": ["Some of these results are doubtful; see the notes after them."], "r²SCAN+rVV10": {"top_eV": -0.5, "reaction_energy_eV": -1.16}, "notes_on_the_results": {"doubts": ["At 400 °C its product mostly falls back.", "Its top is that of an earlier step, on the one way that DFT traced back from its path's start, and another way might be lower.", "Its reaction energy is that of a lower form of the product, to which no way was calculated."]}}, {"equation": "MoO₂Cl₂ → MoO₂Cl₂*, with new covalent bonds", "no_result": "DFT followed it, but its top, its product or its rate was unsound, so its values are left out. As calculated it wasn't clearly faster than those that are given, though it might be."}]}}, "co_reactant_on_the_clean_surface": {"Mo(110)": {"cell": "1.12 nm², 64 atoms before the gas, 3×3 k-points and 510 eV", "whole_molecule": {"held_by": "2 bonds between its H and the face's Mo", "shortest_distances_Å": {"its H to the face's Mo": 1.88}, "its_most_stretched_bond": "H–H, by 17%", "bader_charge_of_the_bound_molecule_e": -0.17, "binding_energy_eV": {"r²SCAN+rVV10": -0.5, "rev-vdW-DF2": -0.4, "optB88-vdW": -0.35, "spread": "0.15 eV (30%)"}, "vibrations": "calculated", "desorption": {"log10_prefactor_per_second_at_400_C": 14.4, "log10_rate_constant_per_second": {"r²SCAN+rVV10": [10.2, 11.2, 11.7], "rev-vdW-DF2": [11.1, 11.9, 12.3], "optB88-vdW": [11.6, 12.3, 12.6], "spread": [1.4, 1.1, 0.9]}}}, "fastest_reaction_by_r²SCAN+rVV10_at_400_C": {"equation": "H₂ → H* + H*", "doubts": ["Some of these results are doubtful; see the notes after them."], "sort": "scission of its H–H bond", "lengths_at_its_top_Å": {"H–H, parting": 1.06}, "bader_charge_of_the_gas's_atoms_at_its_end_e": -0.98, "barrier_eV": {"r²SCAN+rVV10": 0.05, "rev-vdW-DF2": 0.07, "optB88-vdW": 0.08, "spread": "0.03 eV"}, "top_eV": {"r²SCAN+rVV10": -0.45, "rev-vdW-DF2": -0.34, "optB88-vdW": -0.27, "spread": "0.18 eV (40%)"}, "reaction_energy_eV": {"r²SCAN+rVV10": -1.62, "rev-vdW-DF2": -1.41, "optB88-vdW": -1.33, "spread": "0.29 eV (18%)"}, "vibrations": "calculated", "log10_prefactor_per_second_at_400_C": 13.0, "notes_on_the_results": {"doubts": ["By r²SCAN+rVV10 at 400 °C its H could return within a second, so its rate holds only if that H is carried off."]}}, "log10_rate_of_the_fastest_reaction_per_site_per_second": {"r²SCAN+rVV10": [6.2, 6.2, 6.1], "rev-vdW-DF2": [6.2, 6.1, 6.0], "optB88-vdW": [6.2, 6.0, 5.9], "spread": [0.0, 0.2, 0.2]}}}, "run_times": {"about": "Measured hours of all the calculations that this pair draws on, most of which other records share. A card is a GPU.", "programs": ["dft", "dft", "PET-MAD-S 1.6.0", "simple-dftd3 1.7"], "r²SCAN+rVV10": {"core_hours": 345.42}, "rev-vdW-DF2": {"core_hours": 36.01}, "optB88-vdW": {"core_hours": 28.13}, "HSE06-D3(BJ)": {"core_hours": 40.78}, "ωB97M-V": {"core_hours": 211.58}, "searches, and other runs": {"core_hours": 111.16, "card_hours": 0.08}}}